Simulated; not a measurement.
{"formula": "Zn4CoO5", "space_group": "P3m1", "property": "magnetic ground state among collinear orders", "method": {"name": "r²SCAN+U (U = 2.3 eV on Co)", "program": "dft", "known_error": "On oxides and halides with a U in our tests, it told rightly whether a magnet has a net moment or is an antiferromagnet in 158 of 184, missed measured ordered moments by 0.3 μB on average, and gave an order to 10 of 11 that really have none. Its competing phases and elements may have used one too. Put on one zero, their energies agreed within 0.13 meV per atom in nine of ten, but about one magnetic run in fifty ended in another state."}, "notes": ["The moments are spins alone, and a site's is that within a sphere whose radius is about 0.4 of its atom's shortest bond.", "A label such as Co1 counts that element's sites, in the structure's order.", "In our tests on oxides, the gap in r²SCAN with a U missed measured ones by 0.5 eV on average, and was about as often too wide as too narrow."], "caution": "Some of these results are doubtful; see the notes after them.", "values": {"magnetic_order": "antiferromagnetic", "kind_of_order_is_decided_in_this_method": true, "net_moment_μB_per_formula_unit": 0.0, "site_moments_μB": {"Co1": [2.46, -2.46], "Co2": [2.46, -2.46], "O1": [0.04, -0.04], "O2": [0.04, -0.04], "O6": [0.04, -0.04], "O7": [0.04, -0.04]}, "list_of_orders": [{"order": "the ground state's order (spins opposed in 2/3 of the Co1–Co1 pairs at 3.24 Å, none of the Co1–Co2 pairs at 5.24 Å, 1/3 of the Co1–Co1 pairs at 5.61 Å and none of the Co1–Co2 pairs at 20.85 Å)", "energy_meV_per_magnetic_atom": -45}, {"order": "spins opposed in 2/3 of the Co1–Co1 pairs at 3.24 Å, none of the Co1–Co2 pairs at 5.24 Å, 2/3 of the Co1–Co1 pairs at 5.61 Å and none of the Co1–Co2 pairs at 20.85 Å", "energy_meV_per_magnetic_atom": -43}, {"order": "spins opposed in 2/3 of the Co1–Co1 pairs at 3.24 Å, none of the Co1–Co2 pairs at 5.24 Å, 2/3 of the Co1–Co1 pairs at 5.61 Å and all of the Co1–Co2 pairs at 20.85 Å", "energy_meV_per_magnetic_atom": -43}, {"order": "parallel spins", "energy_meV_per_magnetic_atom": 0}]}, "structure": {"cell": {"a": 3.238, "c": 26.08}, "sites": [["Zn", "1a", 0, 0, 0], ["Zn", "1a", 0, 0, 0.2006], ["Zn", "1a", 0, 0, 0.4012], ["Zn", "1a", 0, 0, 0.6008], ["Zn", "1a", 0, 0, 0.8004], ["Zn", "1b", "1/3", "2/3", 0.501], ["Zn", "1b", "1/3", "2/3", 0.7006], ["Zn", "1b", "1/3", "2/3", 0.9002], ["Co", "1b", "1/3", "2/3", 0.1001], ["Co", "1b", "1/3", "2/3", 0.3008], ["O", "1a", 0, 0, 0.0757], ["O", "1a", 0, 0, 0.2764], ["O", "1a", 0, 0, 0.4772], ["O", "1a", 0, 0, 0.6767], ["O", "1a", 0, 0, 0.8763], ["O", "1b", "1/3", "2/3", 0.1767], ["O", "1b", "1/3", "2/3", 0.3774], ["O", "1b", "1/3", "2/3", 0.577], ["O", "1b", "1/3", "2/3", 0.7765], ["O", "1b", "1/3", "2/3", 0.9761]], "relaxed_in": "r²SCAN+U (U = 2.3 eV on Co)", "starting_structure": "a calculated one from the Materials Project"}, "ground_state": {"method": "r²SCAN+U", "program": "dft", "energy_above_hull_meV_per_atom": 2}, "notes_on_the_results": {"notes": ["By their coarse meshes of k-points, the list's energies can be several meV off.", "Spins are opposed in 2/3 of the Co1–Co1 pairs at 3.24 Å and in 2/3 of the Co2–Co2 pairs at 3.24 Å. The spins form (110) layers 1.6 Å apart, two up and two down.", "This is the lowest state found from 12 collinear starts. The list's distances and energies, per Co, are from rougher runs with fewer k-points, on the structure relaxed from parallel spins. With the two compared states relaxed and with the full k-points, this state lies 46 meV per Co below parallel spins. The list leaves out further states, from −43 up.", "By our own fit to the orders' energies, the Co1–Co1 pairs at 3.24 Å favour opposed spins, yet this order has 1/3 of them parallel. So a non-collinear order, which this search leaves out, may be lower.", "In its magnetic order, a distortion shifts atoms by up to 0.01 Å, which is averaged out in the structure that is given.", "The electrons with a U may settle in several states, and this is the lowest that a search found in this cell."]}}